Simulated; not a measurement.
{"material": "amorphous Ti₄₂Te₅₈ oxide", "family": "optical oxide films and glasses", "design": {"base": "Te", "second": "Ti", "second_percent": 42, "third": null, "third_percent": 0, "fourth": null, "fourth_percent": 0}, "nominal_atomic_percent": {"O": 66.67, "Te": 19.33, "Ti": 14.0}, "method": "One cell of this glass, which learned potentials quenched from the melt and DFT then relaxed. One cell's values scatter about the glass's. Springs kept the hot anions from pairing. So fast a quench leaves more disorder than a real glass has, and the composition may really crystallise or unmix. VASP then calculated the cells in r²SCAN+rVV10 at one k-point, without spin. A learned potential proposes how the ions follow a strain or a field, and directions in which it slides are pinned. That can leave one cell's modulus a fifth too high. The moduli are Voigt's averages, an upper bound. Neighbours are counted within 1.32 times the cation's usual distance to its three nearest anions, and their means are over the cations. The mean bond length averages each kind of bond's median. The formation energy is from the elements' crystals and molecules, with no correction. The electrons' responses are plain r²SCAN's. The spectrum is of independent electrons on a finer mesh, with the empty bands raised by HSE06's shift. Tauc's line is fitted where α is 30,000 to 200,000 per cm, and no gap is given where it ends well below the cells' lowest transitions. The index is at 633 nm, from ε∞ in a finite field, with that spectrum's dispersion.", "check_against_measurements": {"summary": "Against measurements on dense films and bulk glasses of oxides and oxynitrides, this method's mean error, and its root-mean-square error in a change, were: density 1% low and 5% (45 cases); Young's modulus 18% low and 21% (29 cases); index 1% high and 3% (34 cases); dielectric constant κ 3% low and 37% (76 cases); Tauc gap 13% low and 23% (31 cases, and 1 with no value). Over amorphous materials of all sorts, they were 1% high and 2% for 50 bond lengths, and 1% high and 13% for 53 coordination numbers. No formation energy or thermal conductivity was compared.", "properties": {"density": {"bar": "met", "least_change_taken_as_resolved": "12%"}, "Young's modulus": {"bar": "missed, with an error in a change of 21% (23% among films), against a bar of 11% and 64% for predicting no change", "least_change_taken_as_resolved": "26%"}, "refractive index": {"bar": "missed, with an error in a change of 4.1% among films, against a bar of 3.5% and 19% for predicting no change", "least_change_taken_as_resolved": "7%"}, "dielectric constant κ": {"bar": "missed, with an error in a change of 37% (45% among films), against a bar of 15% and 90% for predicting no change", "least_change_taken_as_resolved": "57%"}, "Tauc gap": {"bar": "missed, with an error in a change of 23%, against a bar of 9% and 39% for predicting no change", "least_change_taken_as_resolved": "26%"}, "mean bond length": {"bar": "missed, with an error in a change of 2.7% among films, against a bar of 2% and 22% for predicting no change", "least_change_taken_as_resolved": "4%"}, "mean coordination number": {"bar": "missed, with an error in a change of 13% (15% among films), against a bar of 10% and 69% for predicting no change", "least_change_taken_as_resolved": "17%"}}}, "atoms_in_the_cell": {"O": 68, "Te": 20, "Ti": 14}, "density_g_per_cm3": 4.818, "youngs_modulus_gpa": 55.919, "mean_coordination": 4.441, "mean_bond_length_angstrom": 1.934, "formation_energy_ev_per_atom": -1.981, "static_dielectric_constant": 21.196, "refractive_index": 2.215, "tauc_gap_ev": 3.684, "bulk_modulus_gpa": 45.334, "shear_modulus_gpa": 21.6, "electronic_dielectric_constant": 4.617, "hse06_gap_between_levels_at_gamma_ev": 3.811, "failures": [], "structure_from_the_learned_potential": {"cubic_cell_side_angstrom": 11.325, "positions_angstrom": {"O": [[8.266, 7.05, 7.947], [7.529, 9.231, 5.695], [3.83, 7.094, 7.575], [6.864, 8.465, 3.318], [6.174, 8.603, 7.7], [3.068, 0.239, 5.674], [1.771, 9.762, 0.558], [8.804, 2.109, 2.566], [8.492, 7.873, 1.204], [7.186, 3.83, 4.616], [0.665, 4.668, 9.023], [9.638, 9.098, 3.539], [5.284, 2.656, 6.53], [10.535, 2.065, 8.802], [8.811, 9.393, 9.494], [4.491, 5.042, 5.398], [3.094, 5.045, 2.358], [9.026, 4.732, 9.194], [9.972, 6.978, 10.256], [0.688, 10.154, 5.23], [4.691, 1.443, 0.372], [4.345, 9.638, 3.682], [4.531, 2.749, 9.411], [4.69, 6.965, 3.497], [9.886, 8.777, 6.756], [1.002, 7.802, 6.326], [3.019, 0.2, 10.178], [2.86, 6.089, 9.939], [5.292, 0.891, 2.875], [4.41, 4.699, 0.234], [0.507, 11.213, 10.083], [7.349, 0.808, 0.805], [3.621, 2.838, 4.176], [10.724, 11.189, 7.679], [3.83, 7.566, 0.693], [7.352, 5.658, 2.375], [9.509, 10.667, 1.497], [1.387, 7.065, 1.164], [8.878, 0.419, 10.306], [6.561, 8.655, 10.401], [8.097, 10.903, 7.42], [11.142, 1.433, 0.776], [7.084, 6.069, 10.885], [1.523, 4.412, 0.408], [2.324, 0.325, 3.322], [0.905, 5.891, 4.157], [6.706, 3.514, 10.752], [9.542, 5.24, 0.843], [3.983, 9.333, 9.098], [1.552, 2.264, 10.203], [10.363, 2.79, 5.187], [9.006, 2.931, 0.003], [7.764, 11.097, 3.785], [6.671, 6.447, 4.997], [9.666, 4.593, 3.553], [0.965, 3.257, 3.279], [6.151, 11.253, 9.852], [1.848, 10.36, 7.732], [1.734, 3.679, 5.865], [7.687, 2.087, 8.25], [5.584, 11.206, 5.479], [7.91, 1.734, 5.637], [3.371, 4.382, 7.772], [6.854, 9.808, 1.147], [4.29, 0.506, 7.977], [0.191, 8.604, 8.842], [10.625, 5.449, 6.112], [10.895, 0.499, 3.603]], "Te": [[5.256, 4.405, 9.91], [5.605, 8.163, 4.706], [2.323, 5.905, 8.12], [1.212, 0.63, 4.855], [1.678, 0.535, 0.192], [0.227, 3.642, 10.539], [7.096, 3.159, 6.662], [9.186, 6.151, 2.438], [2.542, 8.455, 1.74], [5.739, 5.236, 3.825], [2.683, 3.209, 2.549], [10.424, 8.842, 10.344], [10.921, 10.177, 2.704], [3.688, 10.243, 7.232], [11.084, 7.013, 5.126], [0.792, 0.983, 8.473], [5.063, 7.802, 8.983], [6.637, 7.623, 0.727], [9.897, 6.244, 8.42], [6.055, 1.969, 1.517]], "Ti": [[8.291, 4.609, 10.898], [8.99, 0.875, 8.553], [7.39, 10.5, 10.776], [4.224, 0.012, 4.08], [3.695, 3.61, 5.995], [8.076, 8.931, 7.398], [0.317, 4.098, 4.885], [2.78, 5.767, 0.533], [7.334, 11.14, 5.581], [4.601, 0.964, 9.788], [8.887, 2.984, 4.098], [0.208, 9.429, 7.043], [7.978, 9.748, 2.666], [9.326, 1.427, 0.858]]}}, "structure_relaxed_by_dft": {"cubic_cell_side_angstrom": 11.41, "positions_angstrom": {"O": [[8.199, 7.129, 8.072], [7.655, 9.288, 5.765], [3.936, 7.147, 7.646], [7.009, 8.48, 3.39], [6.213, 8.765, 7.789], [3.091, 0.152, 5.74], [2.195, 9.884, 0.417], [8.806, 2.133, 2.603], [8.545, 7.887, 1.239], [7.276, 3.84, 4.665], [0.758, 4.708, 8.986], [9.938, 9.323, 3.222], [5.293, 2.629, 6.461], [10.57, 2.073, 8.879], [8.954, 9.485, 9.726], [4.583, 5.069, 5.433], [3.087, 5.131, 2.292], [9.016, 4.784, 9.281], [10.037, 7.0, 10.285], [0.666, 10.216, 5.464], [4.621, 1.377, 0.293], [4.355, 9.575, 3.755], [4.816, 2.721, 9.372], [4.841, 6.957, 3.508], [9.956, 8.796, 6.994], [0.973, 7.857, 6.447], [3.037, 0.335, 10.046], [2.905, 6.164, 9.961], [5.167, 0.739, 2.816], [4.337, 4.623, 0.127], [0.537, 11.335, 10.243], [7.284, 0.879, 0.832], [3.577, 2.949, 4.157], [10.795, 11.233, 7.86], [3.861, 7.556, 0.777], [7.395, 5.669, 2.424], [9.278, 10.804, 1.364], [1.369, 7.226, 0.967], [8.856, 0.5, 10.378], [6.666, 8.723, 10.504], [8.154, 10.984, 7.498], [11.066, 1.059, 1.141], [7.141, 6.113, 11.024], [1.459, 4.562, 0.357], [2.282, 0.179, 3.403], [0.872, 6.058, 4.186], [6.754, 3.565, 10.964], [9.573, 5.298, 0.891], [4.023, 9.383, 9.194], [1.454, 2.316, 10.332], [10.439, 2.904, 5.263], [9.144, 2.973, 11.403], [7.89, 11.129, 3.843], [6.785, 6.429, 5.03], [9.706, 4.605, 3.545], [0.915, 3.456, 3.296], [6.244, 11.285, 9.978], [1.879, 10.435, 7.873], [1.76, 3.862, 5.888], [7.68, 2.085, 8.289], [5.649, 11.213, 5.455], [7.952, 1.731, 5.691], [3.475, 4.418, 7.824], [6.932, 9.83, 1.204], [4.443, 0.391, 7.991], [0.253, 8.688, 9.023], [10.644, 5.601, 6.086], [10.951, 0.462, 3.752]], "Te": [[5.362, 4.408, 9.994], [5.728, 8.138, 4.731], [2.425, 5.946, 8.132], [1.19, 0.533, 4.933], [1.908, 0.463, 0.109], [0.243, 3.792, 10.522], [7.09, 3.138, 6.691], [9.216, 6.184, 2.493], [2.534, 8.501, 1.709], [5.85, 5.237, 3.843], [2.619, 3.329, 2.563], [10.544, 8.828, 10.498], [10.989, 10.697, 2.279], [3.673, 10.252, 7.302], [11.156, 7.184, 5.16], [0.739, 0.994, 8.6], [5.148, 7.892, 9.049], [6.698, 7.709, 0.747], [9.818, 6.301, 8.455], [5.895, 1.908, 1.539]], "Ti": [[8.347, 4.652, 11.026], [9.014, 0.903, 8.636], [7.502, 10.553, 10.951], [4.21, 11.272, 4.132], [3.717, 3.672, 5.996], [8.135, 9.051, 7.476], [0.295, 4.238, 4.94], [2.803, 5.836, 0.437], [7.401, 11.211, 5.597], [4.767, 0.94, 9.742], [8.969, 3.011, 4.154], [0.221, 9.48, 7.218], [8.171, 9.755, 2.725], [9.231, 1.471, 0.903]]}}, "run_times": ["melt and quench on the learned potential PET-MAD-S 1.6, 6 runs (99 to 102 atoms): 5,686 to 9,492 s each on 4 vCPUs (AMD EPYC, Intel Xeon).", "r²SCAN+rVV10 relaxation in VASP, 6 runs (99 to 102 atoms): 462 to 3,851 s each on 16 vCPUs (AMD EPYC, Intel Xeon).", "r²SCAN response to a field in VASP, 4 runs (99 to 102 atoms): 1,047 to 1,799 s each on 16 vCPUs (Intel Xeon).", "r²SCAN+rVV10 force constants in VASP, 4 runs (99 to 102 atoms): 490 to 697 s each on 16 vCPUs (Intel Xeon).", "r²SCAN+rVV10 elastic constants in VASP, 6 runs (99 to 102 atoms): 785 to 1,733 s each on 16 vCPUs (Intel Xeon).", "HSE06 levels in VASP, 4 runs (99 to 102 atoms): 238 to 329 s each on 16 vCPUs (AMD EPYC, Intel Xeon).", "r²SCAN optical spectrum in VASP, 4 runs (99 to 102 atoms): 527 to 937 s each on 16 vCPUs (AMD EPYC, Intel Xeon)."]}